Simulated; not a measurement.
{"formula": "Ti2Ga", "space_group": "P6_3/mmc", "property": "relaxed structure and ground state", "method": {"name": "revPBE+D3", "program": "dft", "in_general": "The crystal is relaxed with density functional theory in a plane-wave PAW code, using revPBE+D3, with spin. That is revPBE, a GGA functional, with the D3(BJ) correction for dispersion forces. DFT starts from a learned potential's guess (PET-MAD or PET-OMat) where that lies near the starting structure, and from the starting structure too where the guess goes far. A few collinear magnetic orders are tried wherever a moment survives, and the relaxation keeps the starting symmetry unless such an order lowers it. All this is at 0 K, for perfectly ordered crystals, without zero-point energy, spin–orbit coupling or a Hubbard U."}, "values": {"volume_Å3_per_atom": 15.13, "density_g_per_cm3": 6.05, "formation_energy_eV_per_atom": -0.456, "band_gap_eV": 0.0, "magnetic_order": "none"}, "structure": {"cell": {"a": 4.434, "c": 5.332}, "sites": [["Ti", "2a", 0, 0, 0], ["Ti", "2c", "1/3", "2/3", 0.25], ["Ga", "2d", "1/3", "2/3", 0.75]], "relaxed_in": "revPBE+D3", "starting_structure": "a measured one from the Crystallography Open Database", "before_relaxation": {"space_group": "P6_3/mmc", "cell": {"a": 4.51, "c": 5.5}, "sites": [["Ti", "2a", 0, 0, 0], ["Ti", "2c", "1/3", "2/3", 0.25], ["Ga", "2d", "1/3", "2/3", 0.75]]}}, "measured": ["Measured at an unlisted temperature: a = 4.510 Å and c = 5.500 Å (Poroshkovaya Metallurgiya, page 90, 1983; COD 1522382). The relaxed volume is 6.3% smaller."], "notes_on_the_results": {"notes": ["Relaxed Ti₂Ga: space group P6_3/mmc, 6 atoms in the primitive cell, 15.13 Å³ per atom, 6.05 g/cm³", "Neighbours: Ti1 has 8 Ti (2 at 2.67 and 6 at 2.89 Å) and 6 Ga at 2.89 Å. Ti2 has 5 Ga (3 at 2.56 and 2 at 2.67 Å) and 6 Ti at 2.89 Å. Ga has 11 Ti (3 at 2.56, 2 at 2.67 and 6 at 2.89 Å). The shortest Ga–Ga distance is 3.70 Å.", "Formation energy: −0.456 eV per atom, from ω-Ti (space group P6/mmm; revPBE+D3 puts this form 19 meV per atom lower than hcp Ti) and α-Ga (space group Cmce).", "Magnetism: no moments. No lower state came from starting with parallel or opposed spins.", "Band gap (revPBE+D3): none, so it is a metal. The density of states at the Fermi level, averaged over about 0.1 eV, is 1.20 per eV per atom."]}, "run_times": {"this_calculation": ["revPBE+D3 single point, 17 runs: from 3 s (6 atoms, 448 k-points, light settings) to 20 s (12 atoms, 256 k-points, spin-polarised, light settings) on 4 vCPUs (AMD EPYC), summing to 2.5 min.", "revPBE+D3 relaxation (6 atoms, 448 k-points, 6 steps): 8 s on 4 vCPUs (AMD EPYC).", "revPBE+D3 single point with band energies (6 atoms, 648 k-points, bands at 209 k-points): 22 s on 4 vCPUs (AMD EPYC).", "s-dftd3, D3 dispersion energies at several volumes (6 atoms): 1 s on 4 vCPUs (Intel Xeon).", "Together these used 12 vCPU-minutes."]}}